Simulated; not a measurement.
{"formula": "Y2FeSn6", "space_group": "Cmmm", "property": "orbital make-up of the electronic states", "method": {"name": "r²SCAN, with Löwdin's projections of the states", "program": "our DFT code", "known_error": "In our tests on 61 crystals, our DFT code and VASP agreed within 0.05 eV on a centre and 1 point on a share nine times in ten, but another choice of orbitals often changes a share by 10 to 60% of itself, and typically moves a centre by 0.1 eV, or by 0.3 for an early metal's d and 0.7 for a metal's p."}, "notes": ["Our DFT code projects the states on free atoms' orbitals, made orthogonal by Löwdin's method, and our own script averages over energy, so counts and shares are approximate.", "A shell's centre is the mean energy of the middle 80% of its filled states, over all its element's atoms, and its marks are the means around their 10% and 90% points. Its count includes its share of the bonds, so a formally empty shell has one too.", "Energies are from the Fermi level, and states are counted down to −12 eV, or −17 for Y 4d, Sn 5s and Sn 5p. A shell may have gaps between its marks, so its centre is a mean and needn't be a level. Weight in a distant band can pull a mark far out, and the centre too.", "Densities of states are of both spins, and are converged to about 5%, except beside narrow peaks and in dips. Those at the Fermi level are averaged over about 0.1 eV, so beside a steep edge they take in its tail.", "The rest of the states lies in shells that aren't named, such as most elements' outer s, or in no orbital, as between the atoms. Most metals' empty p shells aren't projected on, so their neighbours' counts and shares take in part of that weight.", "The d shell of Y is wide enough to take in part of the neighbours' states, so its weight in the filled states and at the Fermi level can be too high.", "These states are calculated without spin–orbit coupling, which would split Sn 5p.", "The remaining notes are on the crystal's structure and ground state.", "r²SCAN puts the magnetic metals Cr, Fe and Co too low in energy beside many of their compounds, so one that has been made can seem unstable, most of all where that element is among its competing phases. r²SCAN puts grey tin, the reference for Sn, about 0.1 eV per atom too far below white tin, the metal (against the real difference in Mehl et al., arXiv:2010.07168). So a metal's formation energy can be about 0.1 eV too high for each Sn atom, as our fit to measured intermetallics also finds, with a wide scatter. That changes its energy above the hull only where elemental Sn is a competing phase.", "r²SCAN can give a metal moments that are too large, or that the real one lacks, and can choose the wrong order."], "structure": {"cell": {"a": 4.352, "b": 23.124, "c": 4.439}, "sites": [["Y", "4i", 0, 0.1768, 0], ["Fe", "2c", 0.5, 0, 0.5], ["Sn", "4i", 0, 0.4303, 0], ["Sn", "4j", 0, 0.0709, 0.5], ["Sn", "4j", 0, 0.2929, 0.5]], "relaxed_in": "r²SCAN", "starting_structure": "a calculated one from the Open Quantum Materials Database"}, "values": {"filled_shells": {"Y 4d": {"electrons_per_atom": 2.2, "centre_eV": -2.22, "lower_mark_eV": -7.0, "upper_mark_eV": -0.4}, "Fe 3d": {"electrons_per_atom": 6.8, "centre_eV": -2.7, "lower_mark_eV": -4.3, "upper_mark_eV": -0.9}, "Sn 5s": {"electrons_per_atom": 1.4, "centre_eV": -7.41, "lower_mark_eV": -9.9, "upper_mark_eV": -3.0}, "Sn 5p": {"electrons_per_atom": 2.7, "centre_eV": -2.96, "lower_mark_eV": -7.4, "upper_mark_eV": -0.8}}, "states_at_the_fermi_level_per_eV_per_atom": 0.39, "mean_states_per_eV_per_atom_in_ranges_from_the_fermi_level": {"−1.5 to 0 eV": 0.55, "−0.3 to 0 eV": 0.35, "0 to 0.3 eV": 0.37, "0 to 1.5 eV": 0.51}, "shares_at_the_fermi_level_percent": {"Sn 5p": 47, "Y 4d": 29, "Fe 3d": 15, "Sn 5s": 5, "the rest": 4}, "states_at_the_fermi_level_per_eV_per_atom_of_its_element": {"Y 4d": 0.51, "Fe 3d": 0.52, "Sn 5s": 0.031, "Sn 5p": 0.27}}, "ground_state": {"method": "r²SCAN", "program": "our DFT code", "energy_above_hull_meV_per_atom": 47, "magnetic_order": "antiferromagnetic"}, "notes_on_the_results": {"notes": ["Within 1.5 eV of the Fermi level the density of states, per eV and atom and averaged over about 0.1 eV, is highest (0.87) at the lower end of that range. Within 1.5 eV of the Fermi level it is lowest (0.33) at −0.15 eV."]}, "run_times": {"this_property": ["Our DFT code, r²SCAN single point with density of states (18 atoms, 108 k-points, 726-point k-mesh for the density of states, spin-polarised): 1.8 min on 16 vCPUs (AMD EPYC)."]}}